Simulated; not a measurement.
{"formula": "La3RhIn2Al3", "space_group": "P-62m", "property": "optical response and colour of a metal", "method": {"name": "r²SCAN", "program": "dft", "known_error": "In our tests on 21 metals, its reflectance near 633 nm missed the measured one by 4 percentage points in the median, but by 19 to 28 in copper, TiN and AuAl₂, and in an earlier test by 38 in VN."}, "notes": ["The spectrum is that of independent particles, without local fields or spin–orbit coupling. The free electrons' damping isn't calculated, but taken as 0.1 eV. The transitions between bands are smeared by 0.1 eV, and their lifetimes, which would smooth peaks and dips, are left out.", "A reflectance is a flat surface's at normal incidence, and the colour is that of its mirror reflection in daylight. They and ε are means over polarisations. The film is free-standing and has that mean ε, and the sunlight is AM1.5G. The sphere is far smaller than the wavelength, and a value for a range is a mean over photon energy.", "r²SCAN misplaces the f levels of La, so the transitions from or to them are unreliable.", "The lowest plasmon is taken as the first energy at which ε₁ rises through zero with an ε₂ under 2, or under 5 if that zero is sharp. The strongest peak of energy loss can lie far higher. Over 8 eV ε₁ often grazes zero, so the plasmon can be many eV wide, and another zero could have counted. Its energy hasn't been tested against measurement."], "values": {"unscreened_plasma_energy_of_free_electrons_eV": 2.56, "least_unscreened_plasma_energy_over_polarisations_eV": 1.83, "polarisation_of_plasmon_and_onset": "across c", "lowest_plasmon_eV": 12.69, "interband_onset_eV": null, "reflectance_percent": {"450 nm": 50, "550 nm": 52, "633 nm": 52, "650 nm": 51}, "permittivity_at_633_nm": {"ε1": 2.5, "ε2": 21}, "interband_ε2": {"0.5 eV": 51, "0.75 eV": 34, "1 eV": 27, "1.25 eV": 33, "1.5 eV": 23, "2 eV": 20, "3 eV": 14, "5 eV": 8.6}, "colour_CIELAB": {"L*": 77, "a*": -1, "b*": 1, "C*": 2}, "sunlight_absorbed_by_an_opaque_piece_percent": 45, "daylight_through_a_10_nm_film_percent": 23, "width_of_hyperbolic_range_eV": 0.0, "absorption_of_a_small_sphere_in_water_um2_per_um3": {"400 to 700 nm": 15, "700 to 1350 nm": 5.3}, "mean_interband_ε2_from_800_to_2500_nm": 32}, "structure": {"cell": {"a": 7.434, "c": 4.659}, "sites": [["La", "3f", 0.3903, 0, 0], ["Rh", "1a", 0, 0, 0], ["In", "2d", "1/3", "2/3", 0.5], ["Al", "3g", 0.7846, 0, 0.5]], "relaxed_in": "r²SCAN", "starting_structure": "a calculated one from the Alexandria database"}, "ground_state": {"method": "r²SCAN", "program": "dft", "energy_above_hull_meV_per_atom": 76, "magnetic_order": "none"}, "notes_on_the_results": {"notes": ["The free electrons' plasma energy is 2.56 eV (2.9 across c and 1.8 along c). The plasmon is given for light polarised across c, where the crystal conducts best. That polarisation's ε₁ first rises through zero at 0.85 eV, but with an ε₂ of 33 that is too damped to count as a plasmon. The lowest zero that is sharp, or has little loss, is the plasmon at 12.69 eV.", "For light polarised across c, the ε₂ of the transitions between bands is already over 1 at 0.3 eV, the lowest energy that is looked at, so no onset is given. A clear window, in which it stays under 1 just above the plasmon, is looked for only where the plasmon lies under 5 eV.", "At 633 nm, by axis, ε is 0.28 + 25i across c and 6.9 + 14i along c. Depending on the polarisation, it reflects 57% across c and 42% along c, a contrast of 15 points.", "The absorption of a small sphere of it in water has no strong, clear peak between 0.5 and 5 eV, but rises to 63 μm² per μm³ by 5 eV. The sphere's plasmon needs ε₁ near −3.5 and a small ε₂.", "From 3.41 eV to 4.60 eV, ε₁ is negative for one polarisation and positive for another, and that is the widest of several such stretches. But to count as hyperbolic it has to be larger in size than ε₂ in both, and no such range is 0.05 eV wide. Within that stretch it comes nearest at 4.28 eV, where ε is −2.3 + 9.3i across c and 2.1 + 9.6i along c."]}, "run_times": {"this_property": ["r²SCAN single point with independent-particle optics (9 atoms, 360 k-points, 148 bands, k·p interpolation between the k-points): 99 s on 4 vCPUs (AMD EPYC)."]}}